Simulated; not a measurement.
{"formula": "C15H17NO3", "space_group": "P2_1", "property": "Bader charges", "method": {"name": "r²SCAN+rVV10, with Bader's analysis of the density", "program": "our DFT code", "known_error": "In our tests on over 100 crystals, our DFT code's and VASP's mean charges of an element differed by 0.01 e in the median, and by about 0.3 e at most, in perchlorates, where our DFT code's match a calculation with all the electrons."}, "notes": ["Sites are numbered by element in the order of the structure's list, and are given only where an element's atoms differ by 0.05 e or more.", "A Bader charge is not an oxidation state: in a salt it's usually smaller, and in an alloy it also counts how the atoms share the space.", "Our own script averages the atoms' charges, and gives any maximum of the density on a bond between two like atoms of a non-metal or metalloid to those atoms.", "The remaining notes are on the crystal's structure and ground state.", "In a crystal of molecules, the gap in r²SCAN+rVV10 was typically 35 to 45% narrower than by G₀W₀ in our tests."], "structure": {"cell": {"a": 9.989, "b": 5.912, "c": 11.244, "beta": 104.5}, "sites": [["C", "2a", 0.0195, 0, 0.2522], ["C", "2a", 0.0395, 0.2115, 0.3078], ["C", "2a", 0.0592, 0.8005, 0.6374], ["C", "2a", 0.0995, 0.377, 0.7489], ["C", "2a", 0.179, 0.6788, 0.639], ["C", "2a", 0.1892, 0.8138, 0.0058], ["C", "2a", 0.1984, 0.4661, 0.6945], ["C", "2a", 0.2885, 0.4434, 0.0859], ["C", "2a", 0.2947, 0.6942, 0.1085], ["C", "2a", 0.2854, 0.7735, 0.5784], ["C", "2a", 0.2941, 0.6401, 0.4637], ["C", "2a", 0.3775, 0.3364, 0.0145], ["C", "2a", 0.4021, 0.2797, 0.1498], ["C", "2a", 0.4685, 0.8572, 0.7667], ["C", "2a", 0.4859, 0.1607, 0.4142], ["H", "2a", 0.0444, 0.966, 0.5941], ["H", "2a", 0.0963, 0.9333, 0.2084], ["H", "2a", 0.0858, 0.7434, -0.0034], ["H", "2a", 0.1325, 0.3051, 0.3074], ["H", "2a", 0.1164, 0.2121, 0.7924], ["H", "2a", 0.1836, 0.9947, 0.0235], ["H", "2a", 0.1858, 0.3712, 0.0746], ["H", "2a", 0.215, 0.7927, 0.9176], ["H", "2a", 0.2529, 0.4695, 0.4644], ["H", "2a", 0.245, 0.7285, 0.3794], ["H", "2a", 0.2742, 0.7312, 0.1978], ["H", "2a", 0.2659, 0.9526, 0.557], ["H", "2a", 0.2914, 0.3689, 0.6971], ["H", "2a", 0.3393, 0.2023, 0.9497], ["H", "2a", 0.3649, 0.1192, 0.1741], ["H", "2a", 0.3993, 0.7552, 0.1135], ["H", "2a", 0.4552, 0.4453, 0.9921], ["O", "2a", 0.3626, 0.1299, 0.3821], ["O", "2a", 0.3916, 0.0007, 0.7907], ["O", "2a", 0.4398, 0.6188, 0.4703], ["N", "2a", 0.4269, 0.7437, 0.6538]], "relaxed_in": "r²SCAN+rVV10", "starting_structure": "a measured one from the Crystallography Open Database"}, "values": {"mean_charges_e": {"C": 0.27, "H": 0.05, "O": -1.2, "N": -1.25}, "charges_of_unlike_sites_e": {"C1": -0.04, "C2": -0.04, "C3": -0.04, "C4": -0.04, "C5": -0.03, "C6": -0.02, "C7": -0.05, "C8": -0.01, "C9": 0.05, "C10": 0.37, "C11": 0.43, "C12": -0.07, "C13": -0.08, "C14": 1.45, "C15": 2.13, "H1": 0.05, "H2": 0.04, "H3": 0.0, "H4": 0.06, "H5": 0.06, "H6": -0.01, "H7": 0.03, "H8": 0.04, "H9": 0.07, "H10": 0.08, "H11": -0.01, "H12": 0.08, "H13": 0.07, "H14": 0.1, "H15": 0.08, "H16": 0.03, "H17": 0.07, "O1": -1.25, "O2": -1.22, "O3": -1.12}, "mean_basin_volumes_Å3": {"C": 9.4, "H": 6.6, "O": 16.4, "N": 11.0}}, "ground_state": {"method": "r²SCAN+rVV10", "program": "our DFT code", "energy_above_hull_meV_per_atom": 178, "magnetic_order": "none"}, "notes_on_the_results": {"notes": ["The basins leave out 2% of the cell, where the density is under 0.001 electrons per bohr³.", "The remaining notes are on the crystal's structure and ground state.", "Its volume ends 5% smaller than in the measured structure from which it began. The calculation leaves out thermal and zero-point expansion."]}, "run_times": {"this_property": ["Our DFT code, r²SCAN+rVV10 single point with Bader charges (72 atoms, 72 k-points): 47 s on 16 vCPUs (AMD EPYC)."]}}